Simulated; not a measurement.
{"series": "A free film of a compound in the phase α-PbO₂-type (Pbcn) with (110) faces, 4 layers of cations thick, at its crystal's own lattice, bare", "what_changes": "the compound", "about": "These values are gathered from the members' own records, and the series may have further members that aren't given here. A pair of members is compared in the methods that have both. The methods disagree on it if two put it in opposite orders, each by more than any stated margin, and it's otherwise too close to tell if one is within that margin. Signs are counted likewise. A percentage is null where the mean size is within the margin. Agreement between methods doesn't show that they're right.", "quantities": [{"quantity": "the mean surface energy of its two faces, in J/m²", "methods_and_checks": ["Single points, in VASP unless another code is named, on r²SCAN+rVV10 structures that the learned potential PET-MAD searched, at 0 K with static nuclei. One-shot HSE06 is HSE06's energy and levels on r²SCAN+rVV10's orbitals, without self-consistency. r²SCAN+rVV10's bare surface energies, as means over Wulff shapes, against 17 measured on oxides, nearly all by calorimetry on powders: 28% off on average (our mark is 25%), and 7 are too large in size; the changes between them are 79% off (mark 50%), and 37 of 49 go the right way. This missed our marks. The measurements disagree too: monoclinic ZrO2 has 3.45 J/m² by its heat of solution (Radha et al., 2009), and 1.93 by that of adsorbing water (Drazin and Castro, 2015). r²SCAN+rVV10's shifts of the outer atoms, against 18 from diffraction on TiO2, Al2O3, MgO and ZnO: 64% off on average (our mark is 40%), and 12 are too large in size; 16 of 18 have the right sign. This missed our marks. A search with twice the effort, from another seed, found a lower form, by over 0.02 J/m², in 0 of 40 bare films that keep their phase. The largest gain was 0.00 J/m², or 0% of their mean surface energy. The records give the forms so found, but a film with no such start may have missed as much."], "members": [{"member": "TiO2", "r²SCAN+rVV10": 1.393, "r²SCAN": 1.171, "PBEsol": 1.025, "LDA": 1.188, "one-shot HSE06": 1.001}, {"member": "SnO2", "r²SCAN+rVV10": 1.715, "r²SCAN": 1.506, "PBEsol": 1.349, "LDA": 1.529, "one-shot HSE06": 1.401}, {"member": "GeO2", "r²SCAN+rVV10": 1.705, "r²SCAN": 1.441, "PBEsol": 1.295, "LDA": 1.534, "one-shot HSE06": 1.293}], "agreement": {"margin": 0.02, "all methods": {"on_each_member's_sign": {"agree": 3, "disagree": 0}, "on_each_pair's_order": {"agree": 2, "disagree": 0, "too_close_to_tell": 1}}, "r²SCAN against r²SCAN+rVV10": {"on_each_member's_sign": {"agree": 3, "disagree": 0}, "on_each_pair's_order": {"agree": 2, "disagree": 0, "too_close_to_tell": 1}, "mean_difference": -0.232, "mean_absolute_difference_as_percent_of_the_mean_size": 14.4, "mean_absolute_difference_in_changes_between_members_as_percent_of_their_mean_size": 17.1}, "PBEsol against r²SCAN+rVV10": {"on_each_member's_sign": {"agree": 3, "disagree": 0}, "on_each_pair's_order": {"agree": 2, "disagree": 0, "too_close_to_tell": 1}, "mean_difference": -0.381, "mean_absolute_difference_as_percent_of_the_mean_size": 23.8, "mean_absolute_difference_in_changes_between_members_as_percent_of_their_mean_size": 13.7}, "LDA against r²SCAN+rVV10": {"on_each_member's_sign": {"agree": 3, "disagree": 0}, "on_each_pair's_order": {"agree": 2, "disagree": 0, "too_close_to_tell": 1}, "mean_difference": -0.187, "mean_absolute_difference_as_percent_of_the_mean_size": 11.7, "mean_absolute_difference_in_changes_between_members_as_percent_of_their_mean_size": 10.6}, "one-shot HSE06 against r²SCAN+rVV10": {"on_each_member's_sign": {"agree": 3, "disagree": 0}, "on_each_pair's_order": {"agree": 2, "disagree": 0, "too_close_to_tell": 1}, "mean_difference": -0.373, "mean_absolute_difference_as_percent_of_the_mean_size": 23.2, "mean_absolute_difference_in_changes_between_members_as_percent_of_their_mean_size": 30.4}}}, {"quantity": "the film's energy over the compound's usual crystal, in meV per cation", "methods_and_checks": ["Single points, in VASP unless another code is named, on r²SCAN+rVV10 structures that the learned potential PET-MAD searched, at 0 K with static nuclei. One-shot HSE06 is HSE06's energy and levels on r²SCAN+rVV10's orbitals, without self-consistency. r²SCAN+rVV10's bare surface energies, as means over Wulff shapes, against 17 measured on oxides, nearly all by calorimetry on powders: 28% off on average (our mark is 25%), and 7 are too large in size; the changes between them are 79% off (mark 50%), and 37 of 49 go the right way. This missed our marks. The measurements disagree too: monoclinic ZrO2 has 3.45 J/m² by its heat of solution (Radha et al., 2009), and 1.93 by that of adsorbing water (Drazin and Castro, 2015). r²SCAN+rVV10's shifts of the outer atoms, against 18 from diffraction on TiO2, Al2O3, MgO and ZnO: 64% off on average (our mark is 40%), and 12 are too large in size; 16 of 18 have the right sign. This missed our marks. A search with twice the effort, from another seed, found a lower form, by over 0.02 J/m², in 0 of 40 bare films that keep their phase. The largest gain was 0.00 J/m², or 0% of their mean surface energy. The records give the forms so found, but a film with no such start may have missed as much."], "members": [{"member": "TiO2", "r²SCAN+rVV10": 351.7, "r²SCAN": 298.5, "PBEsol": 255.5, "LDA": 294.5, "one-shot HSE06": 263.1}, {"member": "SnO2", "r²SCAN+rVV10": 560.9, "r²SCAN": 506.7, "PBEsol": 451.3, "LDA": 500.1, "one-shot HSE06": 484.0}, {"member": "GeO2", "r²SCAN+rVV10": 534.3, "r²SCAN": 476.3, "PBEsol": 428.3, "LDA": 482.5, "one-shot HSE06": 444.8}], "agreement": {"margin": 3.0, "all methods": {"on_each_member's_sign": {"agree": 3, "disagree": 0}, "on_each_pair's_order": {"agree": 3, "disagree": 0}}, "r²SCAN against r²SCAN+rVV10": {"on_each_member's_sign": {"agree": 3, "disagree": 0}, "on_each_pair's_order": {"agree": 3, "disagree": 0}, "mean_difference": -55.1, "mean_absolute_difference_as_percent_of_the_mean_size": 11.4, "mean_absolute_difference_in_changes_between_members_as_percent_of_their_mean_size": 2.3}, "PBEsol against r²SCAN+rVV10": {"on_each_member's_sign": {"agree": 3, "disagree": 0}, "on_each_pair's_order": {"agree": 3, "disagree": 0}, "mean_difference": -104.0, "mean_absolute_difference_as_percent_of_the_mean_size": 21.5, "mean_absolute_difference_in_changes_between_members_as_percent_of_their_mean_size": 6.4}, "LDA against r²SCAN+rVV10": {"on_each_member's_sign": {"agree": 3, "disagree": 0}, "on_each_pair's_order": {"agree": 3, "disagree": 0}, "mean_difference": -56.6, "mean_absolute_difference_as_percent_of_the_mean_size": 11.7, "mean_absolute_difference_in_changes_between_members_as_percent_of_their_mean_size": 4.3}, "one-shot HSE06 against r²SCAN+rVV10": {"on_each_member's_sign": {"agree": 3, "disagree": 0}, "on_each_pair's_order": {"agree": 3, "disagree": 0}, "mean_difference": -85.0, "mean_absolute_difference_as_percent_of_the_mean_size": 17.6, "mean_absolute_difference_in_changes_between_members_as_percent_of_their_mean_size": 6.0}}}, {"quantity": "the film's gap, in eV", "methods_and_checks": ["Single points, in VASP unless another code is named, on r²SCAN+rVV10 structures that the learned potential PET-MAD searched, at 0 K with static nuclei. One-shot HSE06 is HSE06's energy and levels on r²SCAN+rVV10's orbitals, without self-consistency. The crystals' ionisation energies in HSE06, one-shot or self-consistent, against 9 from photoemission on oxides and GaN: 7% off on average (our mark is 10%), and 3 are too large in size; the changes between them are 71% off (mark 50%), and 24 of 27 go the right way. This missed our marks. A search with twice the effort, from another seed, found a lower form, by over 0.02 J/m², in 0 of 40 bare films that keep their phase. The largest gain was 0.00 J/m², or 0% of their mean surface energy. The records give the forms so found, but a film with no such start may have missed as much. One-shot gaps are wider than self-consistent ones by 10% in TiO2, 32% in CeO2, and within 5% of them in our other compounds that had both."], "members": [{"member": "TiO2", "r²SCAN+rVV10": 2.99, "one-shot HSE06": 4.55}, {"member": "SnO2", "r²SCAN+rVV10": 1.71, "one-shot HSE06": 2.81}, {"member": "GeO2", "r²SCAN+rVV10": 2.41, "one-shot HSE06": 3.63}], "agreement": {"margin": 0.05, "one-shot HSE06 against r²SCAN+rVV10": {"on_each_member's_sign": {"agree": 3, "disagree": 0}, "on_each_pair's_order": {"agree": 3, "disagree": 0}, "mean_difference": 1.29, "mean_absolute_difference_as_percent_of_the_mean_size": 54.6, "mean_absolute_difference_in_changes_between_members_as_percent_of_their_mean_size": 35.9}}}, {"quantity": "the crystal's ionisation energy through the film's faces, as their mean, in eV", "methods_and_checks": ["Single points, in VASP unless another code is named, on r²SCAN+rVV10 structures that the learned potential PET-MAD searched, at 0 K with static nuclei. One-shot HSE06 is HSE06's energy and levels on r²SCAN+rVV10's orbitals, without self-consistency. The crystals' ionisation energies in HSE06, one-shot or self-consistent, against 9 from photoemission on oxides and GaN: 7% off on average (our mark is 10%), and 3 are too large in size; the changes between them are 71% off (mark 50%), and 24 of 27 go the right way. This missed our marks. A search with twice the effort, from another seed, found a lower form, by over 0.02 J/m², in 0 of 40 bare films that keep their phase. The largest gain was 0.00 J/m², or 0% of their mean surface energy. The records give the forms so found, but a film with no such start may have missed as much. One-shot gaps are wider than self-consistent ones by 10% in TiO2, 32% in CeO2, and within 5% of them in our other compounds that had both."], "members": [{"member": "TiO2", "r²SCAN+rVV10": 7.5, "one-shot HSE06": 8.16}, {"member": "SnO2", "r²SCAN+rVV10": 7.92, "one-shot HSE06": 8.74}, {"member": "GeO2", "r²SCAN+rVV10": 8.3, "one-shot HSE06": 9.15}], "agreement": {"margin": 0.05, "one-shot HSE06 against r²SCAN+rVV10": {"on_each_member's_sign": {"agree": 3, "disagree": 0}, "on_each_pair's_order": {"agree": 3, "disagree": 0}, "mean_difference": 0.777, "mean_absolute_difference_as_percent_of_the_mean_size": 9.8, "mean_absolute_difference_in_changes_between_members_as_percent_of_their_mean_size": 23.7}}}, {"quantity": "the mean surface stress, in N/m", "methods_and_checks": ["Single points, in VASP unless another code is named, on r²SCAN+rVV10 structures that the learned potential PET-MAD searched, at 0 K with static nuclei. One-shot HSE06 is HSE06's energy and levels on r²SCAN+rVV10's orbitals, without self-consistency. It hasn't been checked against measurements. A search with twice the effort, from another seed, found a lower form, by over 0.02 J/m², in 0 of 40 bare films that keep their phase. The largest gain was 0.00 J/m², or 0% of their mean surface energy. The records give the forms so found, but a film with no such start may have missed as much."], "members": [{"member": "TiO2", "r²SCAN+rVV10": -3.58}, {"member": "SnO2", "r²SCAN+rVV10": -1.48}, {"member": "GeO2", "r²SCAN+rVV10": -2.44}]}]}